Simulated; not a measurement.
{"formula": "Ba2Co4O7Cl", "space_group": "P-1", "property": "magnetic moments under pressure", "method": {"name": "r²SCAN+U (U = 2.3 eV on Co), from cells of slightly less and more volume with the shape and atoms relaxed, at 0 K", "program": "dft", "known_error": "In our tests of r²SCAN on three strongly magnetic metals, the net moment's fall with pressure was within 12% of the measured one in two of them, but three times too small in YFe₂, and in 29 crystals whose d ln m/d ln V was 1 or more, another meta-GGA found no magnetic order in half, and typically differed by a factor of two in the rest."}, "notes": ["The remaining notes are on the crystal's structure and ground state.", "r²SCAN+U can choose the wrong magnetic order, or give one to a crystal that really has none.", "With a U, an order of the d orbitals can distort a crystal far more than it really does."], "caution": "The crystal's structure or ground state is in some doubt; see the notes after the results.", "values": {"log_moment_slope_with_log_volume": 0.84, "hydrostatic_bulk_modulus_GPa": 72.7}, "structure": {"cell": {"a": 5.725, "b": 5.74, "c": 15.554, "alpha": 79.56, "beta": 79.41, "gamma": 60.11}, "sites": [["Ba", "2i", 0.0692, 0.0708, 0.7908], ["Ba", "2i", 0.2129, 0.2102, 0.3642], ["Co", "1a", 0, 0, 0], ["Co", "1c", 0, 0.5, 0], ["Co", "1d", 0.5, 0, 0], ["Co", "1e", 0.5, 0.5, 0], ["Co", "2i", 0.2823, 0.28, 0.1552], ["Co", "2i", 0.3964, 0.3981, 0.809], ["Cl", "2i", 0.139, 0.142, 0.5803], ["O", "2i", 0.0522, 0.5899, 0.769], ["O", "2i", 0.1561, 0.1582, 0.0705], ["O", "2i", 0.1577, 0.6144, 0.0711], ["O", "2i", 0.3547, 0.3542, 0.9361], ["O", "2i", 0.3845, 0.8426, 0.9295], ["O", "2i", 0.4098, 0.9443, 0.2299], ["O", "2i", 0.4152, 0.4061, 0.2311]], "relaxed_in": "r²SCAN+U (U = 2.3 eV on Co)", "starting_structure": "a calculated one from the Materials Project"}, "ground_state": {"method": "r²SCAN+U", "program": "dft", "energy_above_hull_meV_per_atom": 23, "magnetic_order": "ferromagnetic", "kind_of_order_is_decided_in_this_method": false}, "notes_on_the_results": {"notes": ["With 2% less and more volume (steps of 0.02 in ln V), and the shape and atoms relaxed, in the same magnetic order, the pressure changes by +1.59 and −1.32 GPa, which is a bulk modulus of 72.7 GPa. Each 1% of volume changes a by 0.24%, b by 0.24% and c by 0.51%, and the angles too.", "The integral of the spin density's size, which is 0.43 μB per atom, changes by −1.72% when squeezed and by +1.63% when stretched, so d ln m/d ln V is 0.84. The net moment doesn't change.", "The remaining notes are on the crystal's structure and ground state.", "The crystal's structure is within 0.1 Å of space group R-3m.", "The crystal's relaxation began in space group R-3m with 28 atoms in the primitive cell, and didn't keep that symmetry.", "The magnetic order is undecided, since a search that included doubled cells couldn't be completed, and an order in one may lie lower.", "The ground state's Fermi level lies about 0.1 eV above a gap of about 0.5 eV, with 1 electron between them for every 28 atoms, and about 0.1 eV below a gap of about 1.5 eV, with 1 hole between them for every 28 atoms. A functional without exact exchange, or a high symmetry, can spread out a carrier that the real crystal traps.", "The crystal comes out as a metal with its U, which suits insulators: a U favours moments, and an order of charges or orbitals that would open a gap can be missed."]}, "run_times": {"this_property": ["r²SCAN+U relaxation in a fixed cell, 11 runs (28 atoms, 252 k-points, spin-polarised): from 6.4 min (1 step) to 19 min (5 steps) on 16 vCPUs, summing to 2.2 h."]}}